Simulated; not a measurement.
{"formula": "Ti3Zn2Ga4", "space_group": "C2/m", "property": "plasma frequency and Fermi velocity", "method": {"name": "r²SCAN", "program": "The DFT code and BoltzTraP2 26.3.1", "known_error": "In our tests on 28 metals, its plasma frequencies missed the measured ones by 13% in the median and were mostly too high, most of all in the magnets Fe and FeSn, at 1.7 and 2.6 times the measured."}, "notes": ["BoltzTraP2 interpolated the bands from 3345 irreducible k-points. The sums over the Fermi surface are at 300 K, without spin–orbit coupling. The plasma frequency is Drude's, unscreened. All electrons are taken to have one mean free path λ, which isn't calculated. Correlations that make electrons heavier are left out."], "structure": {"cell": {"a": 9.419, "b": 4.196, "c": 7.855, "beta": 118.34}, "sites": [["Ti", "2a", 0, 0, 0], ["Ti", "4i", 0.3349, 0, 0.3316], ["Zn", "4i", 0.3875, 0, 0.7194], ["Ga", "4i", 0.0615, 0, 0.3924], ["Ga", "4i", 0.285, 0, 0.9473]], "relaxed_in": "r²SCAN", "starting_structure": "a calculated one from the Alexandria database"}, "values": {"plasma_frequency_eV": 3.01, "rms_fermi_velocity_1e5_m_per_s": 4.05, "resistivity_times_mean_free_path_1e-16_ohm_m2": 23.2, "lowest_plasma_frequency_eV": 1.81, "highest_plasma_frequency_eV": 4.47, "resistivity_times_mean_free_path_along_best_axis_1e-16_ohm_m2": 11.4, "resistivity_times_mean_free_path_along_worst_axis_1e-16_ohm_m2": 54.2}, "ground_state": {"method": "r²SCAN", "program": "dft", "energy_above_hull_meV_per_atom": 66, "magnetic_order": "none"}, "notes_on_the_results": {"notes": ["The plasma frequency is 4.47 eV along [101], 2.01 along b and 1.81 at 12° from [10−1], with a root mean square of 3.01. On their own k-mesh, these sums have 0.32 states per eV and atom at the Fermi level.", "The resistivity times λ is 11.4 × 10⁻¹⁶ Ω m² along [101], 43.0 along b and 54.2 at 11° from [10−1], with a harmonic mean of 23.2."]}, "run_times": {"this_property": ["r²SCAN single point with band energies, 8 runs (9 atoms, 375 k-points): from 6 s (bands at 164 k-points) to 39 s (bands at 320 k-points) on 16 vCPUs, summing to 2.5 min.", "BoltzTraP2, band interpolation and Boltzmann transport, 3 runs (9 atoms, 6 bands): from 3 s (164 irreducible k-points) to 7 s (1,107 irreducible k-points) on 4 vCPUs (Intel Xeon), summing to 13 s.", "BoltzTraP2, band interpolation and Boltzmann transport (9 atoms, 6 bands, 3,345 irreducible k-points): 41 s on 32 vCPUs (AMD EPYC).", "Together these used 64 vCPU-minutes."]}}